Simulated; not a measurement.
{"formula": "Hg2ZnO3", "space_group": "Cmc2_1", "property": "surface energy and work function", "of": {"face": "(1 1 0)", "termination": "O, with HgZnO at 0.21 Å beneath it as cut"}, "method": {"name": "r²SCAN on a slab", "program": "dft"}, "notes": ["The cut breaks 5.8 Hg–O (2.25 Å) and 5.8 Zn–O (1.95 Å) bonds per nm², for the two new faces together.", "The slab is bare and stoichiometric. A learned potential (PET-OMat) chose its cut and starting positions, from which r²SCAN relaxed it.", "The values leave out spin–orbit coupling."], "caution": "Some of these results are doubtful; see the notes after them.", "values": {"surface_energy_J_per_m2": null, "work_function_eV": null}, "structure": {"cell": {"a": 10.633, "b": 6.261, "c": 5.542}, "sites": [["Hg", "8b", 0.161, 0.1674, 0], ["Zn", "4a", 0, 0.3431, 0.484], ["O", "4a", 0, 0.3736, 0.1298], ["O", "8b", 0.1503, 0.1827, 0.5757]], "relaxed_in": "r²SCAN", "starting_structure": "a calculated one from the Alexandria database", "slab": {"atoms": 24, "thickness_A": 10.8, "surface_cell": {"a": 5.54, "b": 6.17, "gamma": 90.0}}}, "ground_state": {"method": "r²SCAN", "program": "dft", "energy_above_hull_meV_per_atom": 115, "magnetic_order": "none"}, "notes_on_the_results": {"notes": ["More than 3.5 Å below the face, neighbouring atoms move 1.3 Å against each other as the slab relaxes, so it may no longer be a piece of this crystal. So its figures are unreliable, and none is given as a value.", "The remaining notes are on the crystal's structure and ground state.", "The ground state's bands, in r²SCAN, touch or overlap only slightly, and that functional can close a real gap."], "on_the_method": {"known_error": "None applies, since it gives no value."}}, "run_times": {"this_property": ["The learned potential PET-OMat, first guess at the structure, which DFT may not use (12 atoms): 15 s on 4 vCPUs (Intel Xeon).", "The learned potential PET-OMat, screening and relaxations of candidate slabs, 3 runs (at most 112 atoms): from 89 s (1 face) to 10 min (13 faces) on 16 vCPUs (AMD EPYC), summing to 13 min.", "r²SCAN relaxation in a fixed cell, 4 runs (cell with vacuum): from 35 s (24 atoms, 42 k-points, 7 steps) to 99 s (48 atoms, 24 k-points, 9 steps) on 16 vCPUs (AMD EPYC), summing to 4.7 min.", "r²SCAN single point, 4 runs: from 23 s (12 atoms, 1,170 k-points) to 2.1 min (48 atoms, 54 k-points, cell with vacuum) on 16 vCPUs, summing to 3.6 min.", "r²SCAN single point, 3 runs: from 5.3 min (12 atoms, 1,170 k-points) to 11 min (24 atoms, 648 k-points) on 4 vCPUs (Intel Xeon), summing to 23 min.", "r²SCAN single point with band energies, 3 runs (cell with vacuum): from 42 s (24 atoms, 90 k-points, bands at 22 k-points) to 2.7 min (48 atoms, 54 k-points, bands at 17 k-points) on 16 vCPUs (AMD EPYC), summing to 4.6 min.", "Together these used 8.6 vCPU-hours.", "These runs were for 4 cuts of its faces together."]}}